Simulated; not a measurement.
{"formula": "ZnGa2O4", "space_group": "Fd-3m", "property": "point defect", "of": {"defect": "Al on Zn's site"}, "method": {"name": "HSE06 supercell at one k-point, with the atoms held where r²SCAN left them after a search in PBEsol, and corrected for its size", "program": "VASP 6.6.1, with our DFT code for the band gap and the permittivities, and pydefect 0.10.1 for the correction", "known_error": "Twenty donors' levels were 0.13 eV from measured ones on average, but the eight deeper than 0.1 eV were 0.3 off and the worst 1.2."}, "notes": ["Charges from +1 to −1 were calculated, in a supercell of 84 atoms whose images lie 10.2 Å apart. There, at one mean-value k-point, away from Γ, VASP relaxed seven defect structures with PBEsol, and then, with r²SCAN, the best at each charge that the defect held. A relaxation stops, often at its first step in the second functional, once it is predicted to gain under 4 meV more in the first or 8 meV in the second, and that gain is counted. One that runs out of steps may have up to 50 meV left. The size correction (after Kumagai and Oba) uses a static permittivity of 10.5.", "A DX centre isn't ruled out, since the search has missed that deep state of charge −1 in other such donors. Only the nearest neighbours are listed, so longer bonds may be left out.", "The remaining notes are on the crystal's structure and ground state.", "The gap in r²SCAN is typically 20 to 30% too narrow, by our tests."], "caution": "Some of these results are doubtful; see the notes after them.", "values": {"host_band_gap_eV": 4.4, "stable_charges": [1, 0], "transition_levels": [{"charges": "+1/0", "above_valence_band_eV": 4.37, "below_conduction_band_eV": 0.03, "kind": "shallow donor"}]}, "structure": {"origin_choice": 2, "cell": {"a": 8.328}, "sites": [["Zn", "8a", 0.125, 0.125, 0.125], ["Ga", "16d", 0.5, 0.5, 0.5], ["O", "32e", 0.2616, 0.2616, 0.2616]], "relaxed_in": "r²SCAN", "starting_structure": "a calculated one from the Materials Project"}, "ground_state": {"method": "r²SCAN", "program": "our DFT code", "energy_above_hull_meV_per_atom": 0, "magnetic_order": "none"}, "notes_on_the_results": {"notes": ["VASP then ran HSE06 on two of the defect's structures and on the perfect cell, with the atoms held. Those are the states that were stable in r²SCAN or might become so, and the hybrid hasn't tested any other charge. The valence-band top is the perfect cell's highest level, moved by r²SCAN's step from its k-point to the true top, and the gap of 4.4 eV is HSE06's by our DFT code.", "As the Fermi level rises through the gap, the defect's charge goes from +1 to 0. (+1/0) is shallow: no deeper state of its electron was found, and a hydrogen-like model with a calculated band mass of 0.27 free-electron masses binds it by roughly 0.033 eV. No negative state was found to be stable in the gap.", "Counting from the valence-band top, the study from r²SCAN's energies, in the same gap, has (+1/0) shallow, about 0.033 eV from the conduction-band bottom by a hydrogen-like model.", "At a charge of +1, it has 4 O at 1.82 Å, where Zn had 4 O at 1.97 Å.", "In HSE06 some of the charge is in a band at a charge of 0, so that state is left out.", "These further numbers aren't settled. A state at a charge of 0 isn't counted, since some of the charge is in a band. If it is counted, then by HSE06's own states, at +1 and 0, (+1/0) lies 0.64 eV inside the conduction band. The energy of so spread an electron depends on the cell. At its one k-point, the perfect crystal's lowest empty level lies 0.98 eV above the conduction-band bottom, and the electron gains up to 0.15 eV by exchange with itself.", "A shallow level's depth isn't the hybrid's own, since the model takes its mass and permittivity from the study in r²SCAN. HSE06 often makes so wide a gap too narrow, by a few tenths of an eV or, in the widest, by over 2 eV, so levels may lie further from one edge or both than is given, and one just inside the true gap may be missed.", "The remaining notes are on the crystal's structure and ground state.", "Learned potentials relaxed some other structures of this formula and put them higher, and DFT didn't calculate them, so one may still be lower."]}, "run_times": {"this_property": ["Our DFT code, r²SCAN single point (14 atoms, 4×4×4 k-mesh): 5 s on 4 vCPUs (Intel Xeon Platinum 8259CL).", "Our DFT code, HSE06 single point with band energies (14 atoms, 4×4×4 k-mesh, bands at 1 k-point): 22 s on 16 vCPUs (AMD EPYC).", "Our DFT code, r²SCAN single point with band energies (14 atoms, 5×5×5 k-mesh, bands at 4 k-points): 6 s on 4 vCPUs (AMD EPYC).", "Our DFT code, r²SCAN DFPT Γ-point phonons, permittivity and Born charges with their ground state (14 atoms, 4×4×4 k-mesh, 4×4×4 k-mesh for the density and further k-points of its own for the field's response): 13 s on 16 vCPUs (AMD EPYC).", "pydefect, finite-size charge corrections, 7 runs: 2 to 3 s each on 4 vCPUs, summing to 15 s.", "Its runs, timed or not, include those on the perfect crystal, and the semilocal search for the defect's structures."]}}